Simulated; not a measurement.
{"formula": "Fe4CoGa2", "space_group": "R-3m", "property": "Bader charges", "method": {"name": "r²SCAN, with Bader's analysis of the density", "program": "our DFT code", "known_error": "In our tests on over 100 crystals, our DFT code's and VASP's mean charges of an element differed by 0.01 e in the median, and by about 0.3 e at most, in perchlorates, where our DFT code's match a calculation with all the electrons."}, "notes": ["Sites are numbered by element in the order of the structure's list, and are given only where an element's atoms differ by 0.05 e or more.", "A Bader charge is not an oxidation state: in a salt it's usually smaller, and in an alloy it also counts how the atoms share the space.", "Our own script averages the atoms' charges, and gives any maximum of the density on a bond between two like atoms of a non-metal or metalloid to those atoms.", "Electrons between the atoms, as in an electride, count as an atom's unless the density has a maximum there.", "The remaining notes are on the crystal's structure and ground state.", "r²SCAN puts the magnetic metals Cr, Fe and Co too low in energy beside many of their compounds, so one that has been made can seem unstable, most of all where that element is among its competing phases.", "r²SCAN can give a metal moments that are too large, or that the real one lacks, and can choose the wrong order."], "structure": {"cell": {"a": 4.099, "c": 17.492}, "sites": [["Fe", "6c", 0, 0, 0.137], ["Fe", "6c", 0, 0, 0.4326], ["Co", "3a", 0, 0, 0], ["Ga", "6c", 0, 0, 0.2812]], "relaxed_in": "r²SCAN", "starting_structure": "a calculated one from the Alexandria database"}, "values": {"mean_charges_e": {"Fe": 0.06, "Co": -0.28, "Ga": 0.03}, "charges_of_unlike_sites_e": {"Fe1": 0.08, "Fe2": 0.03}, "mean_basin_volumes_Å3": {"Fe": 11.6, "Co": 12.4, "Ga": 13.0}}, "ground_state": {"method": "r²SCAN", "program": "our DFT code", "energy_above_hull_meV_per_atom": 64, "magnetic_order": "ferromagnetic"}, "run_times": {"this_property": ["Our DFT code, r²SCAN single point with Bader charges (7 atoms, 1,323 k-points, spin-polarised): 60 s on 4 vCPUs (AMD EPYC)."]}}